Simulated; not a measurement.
{"formula": "InSe", "space_group": "C2/m", "property": "point defect", "of": {"defect": "Cl on Se's site"}, "method": {"name": "r²SCAN+rVV10 supercell at one k-point, searched from several starting structures in PBEsol, corrected for its size, and set against HSE06's band edges", "program": "VASP 6.6.1, with our DFT code for the band edges and the permittivity, and pydefect 0.10.1 for the correction", "known_error": "Twenty donors' levels were 0.15 eV from measured ones on average, but the seven deeper than 0.1 eV were 0.4 off and the worst 1.4; formation energies were 0.5 eV off for Schottky and Frenkel pairs, nearly all in halides, and a like calculation of neutral oxygen vacancies was 0.8 eV off."}, "notes": ["Charges from +1 to −1 were calculated, in a supercell of 48 atoms whose images lie 11.1 Å apart. There, at one mean-value k-point, away from Γ, VASP relaxed eight defect structures with PBEsol, and then, with r²SCAN+rVV10, the best at each charge that the defect held. A relaxation stops, often at its first step in the second functional, once it is predicted to gain under 4 meV more in the first or 8 meV in the second, and that gain is counted. One that runs out of steps may have up to 50 meV left. The size correction (after Kumagai and Oba) uses a static permittivity of 11 to 20 by axis.", "Only the nearest neighbours are listed, so longer bonds may be left out.", "The remaining notes are on the crystal's structure and ground state.", "The gap in r²SCAN+rVV10 is typically 20 to 30% too narrow, by our tests."], "caution": "Some of these results are doubtful; see the notes after them.", "values": {"host_band_gap_eV": 1.58, "stable_charges": [1, 0], "transition_levels": [{"charges": "+1/0", "above_valence_band_eV": 1.56, "below_conduction_band_eV": 0.02, "kind": "shallow donor"}], "formation_energy_with_fermi_level_at_valence_band_top_eV": {"+1": -0.49, "0": 1.07}, "formation_energy_with_fermi_level_in_mid_gap_eV": 0.29, "growth_for_these_energies": {"favours_the_defect": "most", "chemical_potentials_from_elements_at_0_K_eV": {"Cl": -2.01, "Se": -1.26}, "in_equilibrium_with": ["solid In₄Se₃ from the Materials Project", "solid In₇Cl₉ from the Materials Project"]}}, "structure": {"cell": {"a": 11.752, "b": 4.106, "c": 4.711, "beta": 110.35}, "sites": [["In", "4i", 0.1131, 0, 0.4644], ["Se", "4i", 0.3424, 0, 0.8506]], "relaxed_in": "r²SCAN+rVV10", "starting_structure": "a calculated one from the Materials Project"}, "ground_state": {"method": "r²SCAN+rVV10", "program": "our DFT code", "energy_above_hull_meV_per_atom": 14, "magnetic_order": "none"}, "notes_on_the_results": {"notes": ["Aligned by the mean electrostatic potential, HSE06's valence-band top lies 0.17 eV below r²SCAN+rVV10's, and its conduction-band bottom 0.15 eV above r²SCAN+rVV10's, whose gap is 1.26 eV with the supercell's settings. Unless it is said below, a deep level stays put while those edges move, so its depth changes by that edge's shift.", "The level (+1/0) is shallow: no deeper state of its electron was found by a search that began in PBEsol, and a hydrogen-like model with a calculated band mass of 0.26 free-electron masses binds it by roughly 0.015 eV.", "At a charge of +1, it has 3 In at 2.68 to 2.81 Å, where Se had 3 In at 2.68 Å, and lies 0.3 Å off the site.", "At a charge of −1 the extra electrons spread widely from each of the search's usual starting structures that settled in PBEsol, whose conduction band lies too low. So four distorted starting structures were relaxed again at a k-point where that band lies 0.51 eV higher. The lowest structure that kept those electrons localised wasn't the best at that charge back at the usual k-point. A DX centre isn't ruled out.", "These further numbers aren't settled. A state at a charge of −1 isn't counted, since a carrier is too loosely held for this method to be trusted on its energy. If it is counted, then by r²SCAN+rVV10's own states, at +1 and −1, (+1/−1) lies 0.09 eV below the conduction-band bottom. A carrier in a wide orbital is counted from its band edge there, and moves with it from r²SCAN to HSE06. The energy of so spread an electron depends on the cell. At its one k-point, the perfect crystal's lowest empty level lies 0.11 eV above the conduction-band bottom.", "Cl₂ is taken as no richer than at 1000 K and 1 bar, and all else is at 0 K. With the Fermi level less than 0.49 eV above the valence-band top its energy is below zero, so it would form until it had pushed the Fermi level back.", "The remaining notes are on the crystal's structure and ground state.", "The crystal lies 14 meV per atom above another structure of this formula, one from the Materials Project in space group R3m."]}, "run_times": {"this_property": ["Our DFT code, r²SCAN single point, 2 runs (4 atoms): 6 s (100 k-points) and 10 s (360 k-points) on 4 vCPUs (AMD EPYC).", "Our DFT code, r²SCAN single point with band energies, 5 runs (4 atoms): from 6 s (100 k-points, bands at 11 k-points) to 10 s (100 k-points, bands at 156 k-points) on 4 vCPUs (AMD EPYC), summing to 38 s.", "Our DFT code, HSE06 single point with band energies (4 atoms, 147 k-points, bands at 8 k-points): 80 s on 16 vCPUs (AMD EPYC).", "Our DFT code, r²SCAN DFPT Γ-point phonons, permittivity and Born charges with their ground state (4 atoms, 147 k-points, 784-point k-mesh for the density and further k-points of its own for the field's response): 34 s on 16 vCPUs (AMD EPYC).", "pydefect, finite-size charge corrections, 9 runs: 2 s each on 4 vCPUs (AMD EPYC), summing to 18 s.", "Its runs, timed or not, include those on the perfect crystal, and any on an element, but not those behind its hull of competing phases."]}}